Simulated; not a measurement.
{"title": "C₂H₂(g) → C₂H₂*, at a bare C atom on otherwise H-covered diamond(111)", "sort": "addition to dangling bonds", "process": "epitaxy on diamond from the vapour, or its doping, pretreatment or contamination", "equation": "C₂H₂(g) → C₂H₂*", "surface": "H-covered diamond(111): unreconstructed. Each dangling bond bears H, except at the reacting site. The site is two neighbouring top atoms (C and C), of which the first bears nothing and the second H. The step takes place at the first of those two atoms. What it costs to uncover a site isn't counted. In the equation, * marks a group on the surface.", "molecules": ["acetylene"], "series": [{"series": "addition to dangling bonds, as the face changes (reaction: C₂H₂(g) → C₂H₂*; crystal: diamond; cover of the other sites: H; other atom's group: H; at a bare C atom)", "what_changes": "the face", "here": "(111)"}, {"series": "addition to dangling bonds, as the reaction changes (crystal: diamond; face: (111); cover of the other sites: H; other atom's group: H; at a bare C atom)", "what_changes": "the reaction", "here": "C₂H₂(g) → C₂H₂*"}], "method": {"slab": "The slab has 6 atomic layers, and was built at the bulk's r²SCAN+rVV10 lattice constants. Its lowest two layers are held, as is the underside's ending of H. The top's reconstruction and cover were chosen, and weren't tested against others. For this record DFT relaxed all but the 48 held atoms of the slab's 127 (C₉₆H₃₁), in a periodic cell of 10.06 by 10.06 Å at 120° (0.88 nm²) that is 22.5 Å high.", "dft": "Plane-wave PAW DFT in our DFT code, with a cutoff of 510 eV (around which the plane waves fade out), a 2×2 mesh of k-points shifted from Γ by 0.5 and 0.5 of a step, Gaussian smearing of 0.02 eV and a dipole correction. Each gas is one molecule in a box, at the same cutoff. Structures were converged on r²SCAN+rVV10's own forces, to 0.03 eV/Å unless a doubt says otherwise, by our optimiser, in which a learned potential only chooses the next point. Each energy is then a single point with a search for lower electronic states, magnetic ones included. The values in HSE06-D3(BJ), rev-vdW-DF2, RPBE and ωB97M-V are such single points on r²SCAN+rVV10's structures, and not those methods' own minima or saddles. RPBE has no dispersion term, so can put a state that dispersion binds, as it does a large adsorbed molecule, far too high.", "search": "Paths were searched with the potential PET-MAD (PET-MAD-S 1.6, learned from r²SCAN without spin), with D3(BJ) added. From 1 choice of reacting atoms it relaxed 99 poses with the bonds half made, tried to climb from 5 of them to saddles, and drove the bonds from 10 other starts, and found 14 paths, repeats included. One of the lowest paths was then tried in DFT. Each saddle has a negative curvature in DFT, and was followed down on both sides. A lower path, or another reaction altogether, may exist. Any barrier between the gas and the path's start wasn't searched for in DFT.", "clusters": "A value “on a cluster” is the slab's in ωB97M-V, plus the named method's less ωB97M-V's on C6H11, which is cut from each structure around the reacting atoms, with H on its 9 cut bonds. A gas is its own cluster. Those runs are our DFT code's, all-electron and scalar-relativistic, with the functionals in x2c-TZVPPall with added diffuse functions, and with no counterpoise correction. CCSD(T) is on restricted Hartree–Fock orbitals, with a frozen core and frozen natural orbitals, in x2c-TZVPPall, and MP2 adds the step to x2c-QZVPPall with diffuse functions, without extrapolating. Whatever the cluster leaves out, such as most of a molecule's binding by dispersion, stays the hybrid's. As a test of the cut, the change from r²SCAN+rVV10 to ωB97M-V in the barrier differs by 0.03 eV between cluster and slab, or 10% of that value.", "zero_point_terms": "They are harmonic, from the vibrations of 8 atoms at and around the reacting bonds, with all the others held. Each is for r²SCAN+rVV10's own states, and needn't suit a method whose value is between others.", "warnings": "The optimiser's points go through the program's interface for dynamics, which can warn of a trajectory's energy whenever the search jumps to an unrelated structure. A real change of electronic state at a given structure shows against its single point, and is then listed as a doubt."}, "known_errors": ["This sort of step missed our check against measurements. Against the measured activation energy of acetylene's sticking on Si(001), with zero-point terms added and the lowest of our mechanisms, r²SCAN+rVV10 was 0.50 eV too low (311% of its size). On the same structures the error was 0.48 eV (302%) in HSE06-D3(BJ), 0.41 eV (255%) in rev-vdW-DF2, 0.01 eV (6%) in RPBE. An apparent activation energy of sticking is only a rough measure of the saddle's energy from the gas.", "In 94 random steps of this kind, a second search with two to four times the tries found a path more than 0.1 eV lower, or one with no barrier, in 6, where barriers averaged 1.0 eV. Six slower ones hadn't ended, and neither search can find a mechanism that wasn't among its routes.", "On our structures, mostly of non-metals, VASP's single points repeated 133 of r²SCAN+rVV10's barriers to 0.008 eV on average (1% of their mean size), and 159 reaction energies to 0.012 eV (1%). A finer k-mesh moved such values by under 0.01 eV on average (under 1%), and by 0.17 eV at most.", "Energies are electronic ones, extrapolated to no smearing, with no zero-point, thermal or entropy terms and no spin–orbit coupling. They hold for this slab and coverage, and the slab's size wasn't varied for this case."], "reacting_bonds": {"site_and_mechanism": "one C atom bonds to the bare site", "bonds_to_form": ["C128–C6"]}, "outcome": "One saddle was found on the path.", "values": [{"quantity": "barrier", "definition": "The energy of the saddle less that of the path's start.", "eV": {"r²SCAN+rVV10": 0.27, "CCSD(T) on a cluster": 0.38, "HSE06-D3(BJ)": 0.35, "rev-vdW-DF2": 0.24, "RPBE": 0.56, "ωB97M-V": 0.4}, "agreement": "The slab's 4 methods with dispersion span 0.16 eV, or 59% of r²SCAN+rVV10's value.", "zero_point_term_to_add_eV": {"r²SCAN+rVV10": -0.02}}, {"quantity": "saddle's energy from the gas", "definition": "The energy of the saddle less that of the reactants apart. It's negative where the saddle lies below the gas's level.", "eV": {"r²SCAN+rVV10": 0.05, "CCSD(T) on a cluster": 0.14, "HSE06-D3(BJ)": 0.11, "rev-vdW-DF2": 0.03, "RPBE": 0.59, "ωB97M-V": 0.16}, "agreement": "The slab's 4 methods with dispersion agree on the sign, and span 0.13 eV. RPBE, without dispersion, has the same sign as r²SCAN+rVV10.", "zero_point_term_to_add_eV": {"r²SCAN+rVV10": 0.0}}, {"quantity": "reverse barrier", "definition": "The energy of the saddle less that of the path's end.", "eV": {"r²SCAN+rVV10": 1.08, "CCSD(T) on a cluster": 1.14, "HSE06-D3(BJ)": 1.22, "rev-vdW-DF2": 0.98, "RPBE": 0.8, "ωB97M-V": 1.17}, "agreement": "The slab's 4 methods with dispersion span 0.24 eV, or 22% of r²SCAN+rVV10's value.", "zero_point_term_to_add_eV": {"r²SCAN+rVV10": -0.1}}, {"quantity": "largest rise", "definition": "Each method's own largest rise from one state to a later one, between the reactants and the products, among the states that it calculated. In r²SCAN+rVV10 it's from the path's start to the saddle.", "eV": {"r²SCAN+rVV10": 0.27, "CCSD(T) on a cluster": 0.38, "HSE06-D3(BJ)": 0.35, "rev-vdW-DF2": 0.24, "RPBE": 0.59, "ωB97M-V": 0.4}, "agreement": "The slab's 4 methods with dispersion span 0.16 eV, or 59% of r²SCAN+rVV10's value.", "zero_point_term_to_add_eV": {"r²SCAN+rVV10": -0.02}}, {"quantity": "adsorption energy", "definition": "The energy of the path's start less that of the reactants apart. It's negative where the gas binds, before it reacts. Only places near the reacting sites were searched.", "eV": {"r²SCAN+rVV10": -0.22, "CCSD(T) on a cluster": -0.25, "HSE06-D3(BJ)": -0.24, "rev-vdW-DF2": -0.21, "RPBE": 0.04, "ωB97M-V": -0.24}, "agreement": "The slab's 4 methods with dispersion agree on the sign, and span 0.03 eV, or 14% of r²SCAN+rVV10's value. RPBE, without dispersion, has the opposite sign to r²SCAN+rVV10.", "zero_point_term_to_add_eV": {"r²SCAN+rVV10": 0.02}}, {"quantity": "reaction energy", "definition": "The energy of the path's end less that of the reactants apart. It's negative where the step releases energy. The product is the minimum in which this path ends, and may not be the lowest.", "eV": {"r²SCAN+rVV10": -1.03, "CCSD(T) on a cluster": -1.0, "HSE06-D3(BJ)": -1.11, "rev-vdW-DF2": -0.95, "RPBE": -0.21, "ωB97M-V": -1.02}, "agreement": "The slab's 4 methods with dispersion agree on the sign, and span 0.16 eV, or 16% of r²SCAN+rVV10's value. RPBE, without dispersion, has the same sign as r²SCAN+rVV10.", "zero_point_term_to_add_eV": {"r²SCAN+rVV10": 0.1}}], "rate_constants": {"about": "log₁₀ of rates in s⁻¹ over one saddle at one site, by harmonic transition-state theory. Each takes its method's energies, and r²SCAN+rVV10's quantum vibrations of the atoms that the zero-point terms cover, with those under 50 cm⁻¹ raised to that. The spread is that of the methods with dispersion. It isn't the whole error, since tunnelling, other paths, anharmonic motion and the other atoms' entropy are left out. None is given where a barrier is too low for the theory, or from a molecule that the method binds by under 3kT. They haven't been checked against measurements, and aren't rates of growth or etching.", "tables": [{"of": "From the gas over the saddle. It's for a free site and an ideal gas at 1 Torr, and holds while adsorbed molecules mostly desorb again. None is given where they would mostly fill the site.", "rates": [{"celsius": 700, "log10_per_second": {"r²SCAN+rVV10": 2.8, "CCSD(T) on a cluster": 2.4, "HSE06-D3(BJ)": 2.5, "rev-vdW-DF2": 3.0, "RPBE": 0.0, "ωB97M-V": 2.3}, "spread_in_decades": 0.7}, {"celsius": 900, "log10_per_second": {"r²SCAN+rVV10": 3.0, "CCSD(T) on a cluster": 2.6, "HSE06-D3(BJ)": 2.7, "rev-vdW-DF2": 3.1, "RPBE": 0.7, "ωB97M-V": 2.5}, "spread_in_decades": 0.6}, {"celsius": 1100, "log10_per_second": {"r²SCAN+rVV10": 3.1, "CCSD(T) on a cluster": 2.8, "HSE06-D3(BJ)": 2.9, "rev-vdW-DF2": 3.2, "RPBE": 1.1, "ωB97M-V": 2.7}, "spread_in_decades": 0.5}]}, {"of": "Backwards from the path's end over the saddle.", "rates": [{"celsius": 700, "log10_per_second": {"r²SCAN+rVV10": 9.2, "CCSD(T) on a cluster": 8.9, "HSE06-D3(BJ)": 8.5, "rev-vdW-DF2": 9.8, "RPBE": 10.6, "ωB97M-V": 8.7}, "spread_in_decades": 1.3}, {"celsius": 900, "log10_per_second": {"r²SCAN+rVV10": 10.1, "CCSD(T) on a cluster": 9.9, "HSE06-D3(BJ)": 9.6, "rev-vdW-DF2": 10.6, "RPBE": 11.4, "ωB97M-V": 9.8}, "spread_in_decades": 1.0}, {"celsius": 1100, "log10_per_second": {"r²SCAN+rVV10": 10.8, "CCSD(T) on a cluster": 10.6, "HSE06-D3(BJ)": 10.3, "rev-vdW-DF2": 11.2, "RPBE": 11.9, "ωB97M-V": 10.5}, "spread_in_decades": 0.9}]}]}, "states": {"about": "All of these are r²SCAN+rVV10's, unless a key names another method. An atom's number is its place in the cell, and a bonded neighbour is any atom within about 1.3 times the sum of the covalent radii, which at a saddle can be a mere contact. Energies count from the surface before the step, with any arriving gas far away. An imaginary wavenumber is from DFT's curvature along a direction that the optimiser's model gave, so its size is a lower limit. Stiff vibrations are the harmonic ones above 1300 cm⁻¹, of the atoms around the reacting bonds alone. Bader's charges are left out where their basins were doubtful, and on a slab with covalent bonds between like atoms, where their signs can mislead. Löwdin's are on another scale, and are too positive by the electrons that their orbitals miss, as their mean shows. Atoms' moments are Hirshfeld's. A slab's gap and edges are those of the whole thin slab at its k-points, surface states and underside included, so they aren't the material's own. Those points omit Γ, so they can overstate even the slab's gap, and serve only to compare states. Where a molecule has no bound empty level, its LUMO is a state of its box. The dipole is the whole cell's, and is positive where its positive end is on top.", "in_order": [{"state": "the surface before the step", "is": "a minimum", "bonded_neighbours_Å": {"C6": "C18 1.50, C23 1.50, C22 1.50"}, "bader_charges_e": {"C6": -0.09}, "loewdin_charges_e": {"C6": -0.01, "mean of all atoms": 0.02}, "moments_muB": {"cell": 1.0, "C6": 0.59}, "gap_eV": {"r²SCAN+rVV10": 2.29, "HSE06-D3(BJ)": 3.02}, "band_edges_from_the_vacuum_eV": {"r²SCAN+rVV10": {"highest_filled": -4.1, "lowest_empty": -1.81}, "HSE06-D3(BJ)": {"highest_filled": -4.5, "lowest_empty": -1.48}}, "dipole_e_Å": -0.12}, {"state": "the arriving gas", "is": "a molecule of C₂H₂", "stiff_vibrations_per_cm": [2062, 3416, 3518], "bonded_neighbours_Å": {"C128": "H131 1.06, C129 1.20"}, "loewdin_charges_e": {"C128": -0.16, "mean of all atoms": 0.05}, "homo_lumo_gap_eV": {"r²SCAN+rVV10": 7.35, "HSE06-D3(BJ)": 7.76}}, {"state": "the path's start", "is": "a minimum", "energy_eV": -0.22, "lengths_Å": {"C128–C6": 3.45}, "stiff_vibrations_per_cm": [2041, 3317, 3480], "bonded_neighbours_Å": {"C6": "C22 1.50, C23 1.50, C18 1.50", "C128": "H131 1.07, C129 1.20"}, "loewdin_charges_e": {"C6": -0.02, "C128": -0.16, "mean of all atoms": 0.02}, "moments_muB": {"cell": 1.0, "C6": 0.56}, "gap_eV": {"r²SCAN+rVV10": 2.11, "HSE06-D3(BJ)": 2.89}, "dipole_e_Å": -0.13}, {"state": "the saddle", "is": "a saddle", "energy_eV": 0.05, "lengths_Å": {"C128–C6": 2.36}, "imaginary_wavenumber_per_cm": 287, "stiff_vibrations_per_cm": [1875, 3355, 3442], "bonded_neighbours_Å": {"C6": "C23 1.50, C22 1.51, C18 1.51", "C128": "H131 1.07, C129 1.22"}, "bader_charges_e": {"C6": -0.06, "C128": -0.06, "sum over the atoms from the gas": -0.07}, "loewdin_charges_e": {"C6": 0.02, "C128": -0.18, "mean of all atoms": 0.02}, "moments_muB": {"cell": 1.0, "C6": 0.44, "C129": 0.28}, "gap_eV": {"r²SCAN+rVV10": 1.76, "HSE06-D3(BJ)": 2.35}, "dipole_e_Å": -0.19}, {"state": "the path's end", "is": "a minimum", "energy_eV": -1.03, "lengths_Å": {"C128–C6": 1.54}, "stiff_vibrations_per_cm": [1305, 1643, 3080, 3258], "bonded_neighbours_Å": {"C6": "C23 1.54, C128 1.54, C18 1.56, C22 1.56", "C128": "H131 1.09, C129 1.30, C6 1.54"}, "bader_charges_e": {"C6": 0.03, "C128": -0.01, "sum over the atoms from the gas": -0.12}, "loewdin_charges_e": {"C6": 0.03, "C128": -0.16, "mean of all atoms": 0.02}, "moments_muB": {"cell": 1.0, "C129": 0.77}, "gap_eV": {"r²SCAN+rVV10": 1.97, "HSE06-D3(BJ)": 2.62}, "dipole_e_Å": -0.18}]}, "structures": {"about": "Positions in Å of the reacting groups and the atoms that hold them, with the vacuum along +z. The slab is periodic in its plane, so two bonded atoms may be printed a cell apart. The minima and saddles are r²SCAN+rVV10's.", "the path's start": "C6 2.52 2.90 11.58; C18 2.52 1.45 11.21; C22 1.26 3.63 11.21; C23 3.77 3.63 11.21; C128 3.19 3.34 14.94; C129 3.81 3.74 15.88; H130 4.35 4.10 16.72; H131 2.67 3.00 14.06", "the saddle": "C6 2.52 2.91 11.62; C18 2.52 1.46 11.21; C22 1.26 3.63 11.21; C23 3.77 3.63 11.21; C128 2.47 2.88 13.98; C129 3.35 3.40 14.66; H130 4.21 3.91 15.01; H131 1.56 2.33 13.92", "the path's end": "C6 2.52 2.91 11.75; C18 2.52 1.45 11.21; C22 1.25 3.63 11.21; C23 3.78 3.63 11.22; C128 2.45 2.87 13.29; C129 3.21 3.31 14.25; H130 4.13 3.85 14.46; H131 1.57 2.35 13.64"}, "run_times": ["relaxations with the learned potential PET-MAD and D3(BJ) (127 atoms): 31 s on 8 vCPUs (Intel Xeon).", "search for the step's paths with the learned potential PET-MAD and D3(BJ) (131 atoms): 1,730 s on 16 vCPUs (AMD EPYC).", "r²SCAN+rVV10 relaxation in our DFT code, with the learned potential PET-MAD choosing the steps, 2 runs (127 to 131 atoms): 168 to 235 s each on 16 vCPUs (Intel Xeon, Intel Xeon 6975P-C).", "r²SCAN+rVV10 single point in our DFT code, with a search for lower electronic states, 5 runs (127 to 131 atoms): 62 to 247 s each on 16 vCPUs (AMD EPYC, Intel Xeon).", "r²SCAN+rVV10 relaxation of a molecule in our DFT code, with the learned potential PET-MAD choosing the steps (4 atoms): 30 s on 8 vCPUs (AMD EPYC).", "r²SCAN+rVV10 single point of a molecule in our DFT code, with a search for lower electronic states (4 atoms): 27 s on 8 vCPUs (AMD EPYC).", "r²SCAN+rVV10 search for saddles and their ends in our DFT code, with the learned potential PET-MAD choosing the steps (131 atoms): 698 s on 16 vCPUs (AMD EPYC).", "rev-vdW-DF2 single point of a molecule in our DFT code, with a search for lower electronic states (4 atoms): 10 s on 8 vCPUs (AMD EPYC).", "RPBE single point of a molecule in our DFT code, with a search for lower electronic states (4 atoms): 5 s on 8 vCPUs (AMD EPYC).", "HSE06-D3(BJ) single point of a molecule in our DFT code, with a search for lower electronic states (4 atoms): 11 s on 8 vCPUs (AMD EPYC).", "ωB97M-V single point of a molecule in our DFT code, with a search for lower electronic states (4 atoms): 32 s on 8 vCPUs (AMD EPYC).", "rev-vdW-DF2 single point in our DFT code, with a search for lower electronic states (127 atoms): 183 s on 16 vCPUs (AMD EPYC).", "RPBE single point in our DFT code, with a search for lower electronic states (127 atoms): 37 s on 16 vCPUs (AMD EPYC).", "HSE06-D3(BJ) single point in our DFT code, with a search for lower electronic states (127 atoms): 737 s on 16 vCPUs (Intel Xeon).", "ωB97M-V single point in our DFT code, with a search for lower electronic states (127 atoms): 666 s on 16 vCPUs (AMD EPYC).", "rev-vdW-DF2 single points on 3 structures in our DFT code, with a search for lower electronic states (131 atoms): 425 s on 16 vCPUs (Intel Xeon).", "RPBE single points on 3 structures in our DFT code, with a search for lower electronic states (131 atoms): 182 s on 16 vCPUs (Intel Xeon).", "HSE06-D3(BJ) single points on 3 structures in our DFT code, with a search for lower electronic states (131 atoms): 667 s on 16 vCPUs (AMD EPYC).", "ωB97M-V single points on 3 structures in our DFT code, with a search for lower electronic states (131 atoms): 6,965 s on 16 vCPUs (Intel Xeon).", "r²SCAN+rVV10 force constants by finite differences in our DFT code, 4 runs (127 to 131 atoms): 489 to 890 s each on 16 vCPUs (AMD EPYC, Intel Xeon).", "r²SCAN+rVV10 force constants by finite differences in our DFT code (4 atoms): 42 s on 8 vCPUs (AMD EPYC).", "single points of a molecule or a capped cluster in HSE06-D3(BJ), ωB97M-V, r²SCAN+rVV10, in a triple-zeta basis, in our DFT code, 5 runs (4 to 17 atoms): 3 to 10 s each on 8 vCPUs (AMD EPYC).", "CCSD(T) of a molecule or a capped cluster in a triple-zeta basis, with MP2 in a quadruple-zeta one, in our DFT code, 5 runs (4 to 17 atoms): 5 to 309 s each on 8 vCPUs (AMD EPYC)."]}